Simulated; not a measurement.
{"series": "CHCHCCC*, on the clean faces of conductors", "what_changes": "the face", "about": "These values are gathered from the members' own records, and the series may have further members that aren't given here. A pair of members is compared in the methods that have both. The methods disagree on it if two put it in opposite orders, each by more than any stated margin, and it's otherwise too close to tell if one is within that margin. Signs are counted likewise. A percentage is null where the mean size is within the margin. Agreement between methods doesn't show that they're right.", "quantities": [{"quantity": "the energy of 5 CH4(g) → CHCHCCC* + 9 H2(g), in eV", "methods_and_checks": ["Plane-wave PAW DFT. rev-vdW-DF2 made the structures and vibrations, from starts that learned potentials proposed, and r²SCAN+rVV10, optB88-vdW and RPBE are single points on those structures. optB88-vdW is close kin to rev-vdW-DF2, so their agreement shows little, and RPBE has no dispersion, so it binds large fragments too weakly. A star marks what is adsorbed. Each fragment is alone in its cell on a clean face, where a film that grows is crowded and rough. Energies are electronic, with no zero-point energy unless they say so. Against 9 binding energies of H, O and small molecules on Ru, Rh and Ir, derived from measurements, the mean absolute error was 0.33 eV (29% of the mean size) in rev-vdW-DF2, 0.49 (43%) in r²SCAN+rVV10, 0.33 (29%) in optB88-vdW and 0.29 (25%) in RPBE. In rev-vdW-DF2, all of them were too strong. RPBE's error is mostly that of NH₃ and two alkanes, which it binds too weakly or not at all. In rev-vdW-DF2, 7 differences between them of over 0.2 eV (0.61 on average) were 25% off, and 100% had the right sign. So rev-vdW-DF2 missed our pass mark (0.2 eV and 25%, with differences under 50% off and 85% right in sign). Trends between faces are barely tested. No measured case had a halogen, a precursor or a large ligand, or was on Mo or a compound."], "members": [{"member": "CoSi₂(110)", "rev-vdW-DF2": 6.23, "r²SCAN+rVV10": 6.71, "optB88-vdW": 6.26, "RPBE": 7.79}, {"member": "NiSi(111)", "rev-vdW-DF2": 7.01, "r²SCAN+rVV10": 7.6, "optB88-vdW": 7.03, "RPBE": 8.53}, {"member": "η₂-CuAl(001)", "rev-vdW-DF2": 7.56, "r²SCAN+rVV10": 8.48, "optB88-vdW": 7.33, "RPBE": 8.88}], "agreement": {"margin": 0.05, "all methods but RPBE": {"on_each_member's_sign": {"agree": 3, "disagree": 0}, "on_each_pair's_order": {"agree": 3, "disagree": 0}}, "all methods": {"on_each_member's_sign": {"agree": 3, "disagree": 0}, "on_each_pair's_order": {"agree": 3, "disagree": 0}}, "r²SCAN+rVV10 against rev-vdW-DF2": {"on_each_member's_sign": {"agree": 3, "disagree": 0}, "on_each_pair's_order": {"agree": 3, "disagree": 0}, "mean_difference": 0.663, "mean_absolute_difference_as_percent_of_the_mean_size": 9.6, "mean_absolute_difference_in_changes_between_members_as_percent_of_their_mean_size": 33.1}, "optB88-vdW against rev-vdW-DF2": {"on_each_member's_sign": {"agree": 3, "disagree": 0}, "on_each_pair's_order": {"agree": 3, "disagree": 0}, "mean_difference": -0.06, "mean_absolute_difference_as_percent_of_the_mean_size": 1.3, "mean_absolute_difference_in_changes_between_members_as_percent_of_their_mean_size": 19.5}, "RPBE against rev-vdW-DF2": {"on_each_member's_sign": {"agree": 3, "disagree": 0}, "on_each_pair's_order": {"agree": 3, "disagree": 0}, "mean_difference": 1.47, "mean_absolute_difference_as_percent_of_the_mean_size": 21.2, "mean_absolute_difference_in_changes_between_members_as_percent_of_their_mean_size": 18.0}}}]}